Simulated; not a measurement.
{"step": "SiHI* → SiI* + H*", "face": "tetragonal MoSi₂(110)", "about": "Part of a network of reactions for the thermal atomic layer deposition of MoSi2 on itself. The slab was cut from the crystal at rev-vdW-DF2's lattice (a = 3.215, c = 7.867 Å), and is 6.8 Å thick, with its lowest 50% of atoms held and Mo and Si outermost. In rev-vdW-DF2 its surface energy is 8% above that of the lowest face that was tried, (112), at chemical potentials midway between those of the film's equilibria with its two neighbouring solids. In rev-vdW-DF2's tests of this slab with Cl, CO and an adatom, a finer k-mesh than the energies' moved an energy of adsorption by up to 0.005 eV (0.2%), a wider cell (where the site was the same) by 0.007 eV (0.3%), and more held layers by 0.04 eV (2.1%), where the percentages are of those energies' mean size. The film is taken to be this form of the crystal, though it may grow in another, or be amorphous.", "method": "Plane-wave PAW DFT in our DFT code. rev-vdW-DF2 made the structures and vibrations, from starts that learned potentials proposed, and r²SCAN+rVV10, optB88-vdW and RPBE are single points on those structures. optB88-vdW is close kin to rev-vdW-DF2, so their agreement shows little, and RPBE has no dispersion, so it binds large fragments too weakly. A star marks what is adsorbed. Each fragment is alone in its cell on a clean face, where a film that grows is crowded and rough. Energies are electronic, with no zero-point energy unless they say so. The slab is Mo28Si56, with its lowest 42 atoms held, in a cell of 1.25 nm² by 22.5 Å, with a dipole correction. Its k-mesh is 2×2 shifted for structures and 3×3 for energies, which are extrapolated from a Gaussian smearing of 0.2 eV. Each energy had a search for lower electronic states. rev-vdW-DF2's also tested for a magnet, and the other methods have spin only where it found one. Wavenumbers are with the slab held still, so by the reduced mass the stretch of a bond to one of its atoms is too low, by up to about half where that atom is much the lighter. Reactants and products are each at their lowest found, and apart, from runs that aren't among those timed here. Atoms count as bonded within 1.22 times the sum of their covalent radii plus 0.1 Å, and hollows of different stacking aren't told apart.", "search": "The learned potential PET-MAD began 36 scans and 80 guesses with the bonds half made, and refined the lowest. Another learned potential climbed from 32 copies of the lowest tops. DFT tried 1 of the lowest paths, and a lower one may exist. Moves between sites and conformers are taken to be faster than the step. One calculator jumped between all these structures, which is the likely cause of any warning on its trajectory's energy.", "known_errors": ["Against 15 barriers of small molecules on Ru, Rh, Ir and NiAl, derived from measurements (three are those of functionals that match molecular beams, one of them RPBE), the mean absolute error was 0.41 eV (46% of the mean size) in rev-vdW-DF2, 0.50 (55%) in r²SCAN+rVV10, 0.35 (39%) in optB88-vdW and 0.16 (18%) in RPBE. On average rev-vdW-DF2 put the 7 from the gas 0.56 eV (77%) too low, the 5 splittings on the surface 0.29 eV (31%) too low and the 3 recombinations 0.28 eV (22%) too high. In rev-vdW-DF2, 29 differences between them of over 0.2 eV (0.87 on average) were 58% off, and 86% had the right sign. So rev-vdW-DF2 missed our pass mark (0.2 eV and 25%, with differences under 50% off and 85% right in sign). RPBE met it. Trends between faces are barely tested. No measured case had a halogen, a precursor or a large ligand, or was on Mo or a silicide.", "A random 162 steps were searched again on PET-MAD alone, about three times as hard and from another seed. In rev-vdW-DF2 its top was over 0.1 eV lower (about 14% of a typical barrier) in 24, and that much higher in 11. Only 10 of the lower ones were converged saddles that lead to the products, and those were at most 0.5 eV lower.", "As a test of the program alone, VASP made r²SCAN+rVV10 single points on the same structures for 1099 steps of smaller fragments without spin. Its barriers differed from our DFT code's by a mean 0.004 eV (0.6% of their mean size), and by at most 0.03."], "outcome": "On the lowest proposed path DFT couldn't converge this step's saddle, so the barrier is only an estimate, which may be too high or too low. The top is no stationary point: DFT relaxed it with its reacting coordinates held where PET-MAD's path was highest, and with springs on any other bond within the adsorbate that was about to part. ", "reaction_energy_eV": {"rev-vdW-DF2": -0.14, "r²SCAN+rVV10": -0.15, "optB88-vdW": -0.13, "RPBE": -0.13, "range": "0.02 eV, 15% of their mean size (0.02 eV without RPBE)", "signs": "agree"}, "in_rev-vdW-DF2": {"apart": {"SiHI*": "Si to 1 Mo and 2 Si; I to 1 Mo", "H*": "H to 1 Mo", "SiI*": "Si to 2 Mo and 2 Si; I to 1 Mo"}, "at_the_top": {"bonds_to_the_slab_Å": {"Si1–Si(s)": [2.3, 2.57], "Si1–Mo(s)": [2.63, 3.16], "H2–Mo(s)": [2.11], "I3–Mo(s)": [2.84]}, "own_bonds_Å": {"Si1–H2": 1.7, "Si1–I3": 3.0}, "bader_charge_e": -0.36, "bader_charges_e": {"Si1": 0.48, "H2": -0.48, "I3": -0.36}, "work_function_eV": {"clean": 4.45, "with_it": 4.7}, "d_band_centre_of_the_bonded_atoms_when_clean_eV": -0.11, "largest_move_of_a_slab_atom_Å": 0.27, "structure_Å": "Si1 0.00 0.00 1.77; H2 -1.69 -0.08 1.87; I3 0.71 -2.78 2.68; Si(s) -0.92 1.64 0.02; Si(s) -0.08 -1.22 -0.18; Mo(s) 1.63 0.98 -0.05; Mo(s) -2.55 -0.51 -0.02; Mo(s) 0.84 -3.53 -0.05"}}, "notes": ["Past the top further bonds part, to give H* + I* + Si*, so the path doesn't end at the equation's products, and any backward rate follows only from detailed balance."], "run_times": ["a search for a fragment's poses with the learned potential PET-MAD (87 atoms): 236 s on 16 vCPUs (Intel Xeon).", "a search for a step's saddles with the learned potential PET-MAD (87 atoms): 2,297 s on 16 vCPUs (AMD EPYC).", "rev-vdW-DF2 search for a saddle and its ends in our DFT code, with the learned potential PET-MAD choosing the steps (87 atoms): 3,363 s on 16 vCPUs (Intel Xeon).", "rev-vdW-DF2 relaxation of a slab in our DFT code (84 atoms): 23 s on 16 vCPUs (AMD EPYC).", "rev-vdW-DF2 single point on a slab in our DFT code, with a search for lower electronic states, 3 runs (84 to 87 atoms): 35 to 402 s each on 16 vCPUs (AMD EPYC, Intel Xeon).", "r²SCAN+rVV10 single point on a slab in our DFT code, with a search for lower electronic states, 2 runs (84 to 87 atoms): 122 to 251 s each on 16 vCPUs (AMD EPYC, Intel Xeon).", "optB88-vdW single point on a slab in our DFT code, with a search for lower electronic states, 2 runs (84 to 87 atoms): 63 to 76 s each on 16 vCPUs (Intel Xeon).", "RPBE single point on a slab in our DFT code, with a search for lower electronic states, 2 runs (84 to 87 atoms): 46 to 101 s each on 16 vCPUs (AMD EPYC, Intel Xeon).", "searches for saddles and their ends with a learned potential, and not DFT (87 atoms): 22 s on one shared H100.", "rev-vdW-DF2 force constants of an adsorbate by finite differences in our DFT code (87 atoms): 387 s on 16 vCPUs (AMD EPYC)."]}